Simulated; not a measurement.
{"formula": "Na3PaHf2S6", "space_group": "C2/m", "property": "relaxed structure and formation energy", "method": {"name": "r²SCAN", "program": "dft", "known_error": "On compounds of Pa to Cm in our tests, with or without rVV10, it missed over 50 measured formation enthalpies by 0.07 to 0.08 eV per atom and 147 volumes by 2.2% on average. Its competing phases and elements may have used any of our builds. Put on one zero, their energies agreed within 0.13 meV per atom in nine of ten, but about one magnetic run in fifty ended in another state."}, "notes": ["A learned potential took the relaxation's first steps, and DFT finished it. No distortion of lower symmetry was looked for, except any that an order of spins or orbitals brings, so the crystal may be unstable against one.", "The values with spin–orbit coupling rest on a further run, with no atom moved and the spins started along c. All the others leave it out. With Pa to Cm we haven't tested the coupling's effect on the formation energy against measurement, and it can differ much between functionals and between programs.", "The hull is built from a list of measured and predicted phases of these elements, in the same method. Most of those were relaxed by a learned potential and then loosely by DFT, which in a few left the potential's cell as it was.", "In our tests the cohesive energies of 22 transition metals missed by 0.4 eV per atom on average, and a compound carries its elements' errors in proportion.", "In our tests the cohesive energies of Th to Cm missed by up to 1 eV per atom.", "The states at the Fermi level are averaged over about 0.1 eV.", "A label such as Na1 counts that element's sites, in the structure's order.", "Our list of phases has no other structure of this formula, so none was compared.", "Few compounds of Pa have been made, so a missing competing phase is likelier than usual.", "A partly filled 5f shell has several states in r²SCAN, and a calculation can end in one that is up to 0.1 eV per atom above the lowest, with another gap and another ranking of the magnetic orders. In our tests, r²SCAN's volumes for metals with moments on uranium, plutonium or americium ran from 6% too small to 15% too large.", "Protactinium has no stable isotope, so this crystal is radioactive.", "DFT can miss strong correlation in the 5f bands of protactinium, so the real states at the Fermi level may be quite different.", "r²SCAN can give a metal moments that are too large, or that the real one lacks, and can choose the wrong order."], "caution": "Some of these results are doubtful; see the notes after them.", "values": {"formation_energy_eV_per_atom": -1.67, "energy_above_hull_meV_per_atom": 62, "cohesive_energy_eV_per_atom": 5.01, "band_gap_eV": 0.0, "states_at_fermi_level_per_eV_per_atom": 0.34, "unenhanced_sommerfeld_coefficient_mJ_per_K2_per_mol_of_atoms": 0.8, "density_g_per_cm3": 5.74, "volume_Å3_per_atom": 20.48, "magnetic_order": "antiferromagnetic", "kind_of_order_is_decided_in_this_method": true, "net_moment_μB_per_formula_unit": 0.0, "formation_energy_with_spin_orbit_eV_per_atom": -1.668, "band_gap_with_spin_orbit_eV": 0.0, "states_at_fermi_level_with_spin_orbit_per_eV_per_atom": 0.38, "dimensions_of_bonding": 3, "is_polar": false, "nearest_neighbours_Å": {"Hf–S": 2.6, "Pa–S": 2.73, "Na–S": 2.77}, "neighbours": {"Na1": "6 S (2 at 2.77 and 4 at 2.87 Å) [NaS₆ octahedron, angles 80 to 100°]", "Na2": "6 S (2 at 2.79, 2 at 2.86 and 2 at 2.88 Å) [NaS₆ octahedron, angles 80 to 101°]", "Pa": "6 S at 2.73 Å [PaS₆ octahedron]", "Hf": "6 S (2 at 2.60, 2 at 2.61 and 2 at 2.63 Å) [HfS₆ octahedron, angles 88 to 95°]", "S1": "2 Hf at 2.63 Å, 1 Pa at 2.73 Å and 3 Na (1 at 2.77 and 2 at 2.86 Å)", "S2": "2 Hf at 2.60 and 2.61 Å, 1 Pa at 2.73 Å and 3 Na (1 at 2.79, 1 at 2.87 and 1 at 2.88 Å)"}, "shortest_distances_of_other_pairs_Å": {"Na–Na": 3.66, "Pa–Hf": 3.7, "Hf–Hf": 3.7}, "lowest_mixture_of_other_formulas": [{"formula": "Na2PaS3", "space_group": "C2/m", "share_of_atoms": 0.5, "formation_energy_eV_per_atom": -1.759, "structure_is_by_analogy": true}, {"formula": "HfS", "space_group": "P-6m2", "share_of_atoms": 0.25, "formation_energy_eV_per_atom": -1.689, "structure_is_from": "the Materials Project"}, {"formula": "Na2HfS3", "space_group": "C2/m", "share_of_atoms": 0.25, "formation_energy_eV_per_atom": -1.72, "structure_is_by_analogy": true}], "energy_above_that_mixture_meV_per_atom": 62}, "structure": {"cell": {"a": 6.469, "b": 11.195, "c": 7.121, "beta": 107.65}, "sites": [["Na", "2a", 0, 0, 0], ["Na", "4g", 0, 0.3367, 0], ["Pa", "2d", 0, 0.5, 0.5], ["Hf", "4h", 0, 0.1694, 0.5], ["S", "4i", 0.2263, 0, 0.7257], ["S", "8j", 0.2509, 0.3261, 0.728]], "relaxed_in": "r²SCAN", "before_relaxation": {"source": "a calculated one from the Alexandria database", "space_group": "C2/m", "cell": {"a": 6.432, "b": 11.151, "c": 7.209, "beta": 107.35}, "sites": [["Na", "2a", 0, 0, 0], ["Na", "4g", 0, 0.3357, 0], ["Pa", "2d", 0, 0.5, 0.5], ["Hf", "4h", 0, 0.167, 0.5], ["S", "4i", 0.2299, 0, 0.7255], ["S", "8j", 0.2481, 0.3274, 0.7258]]}}, "notes_on_the_results": {"notes": ["Through its 6 S, each Na shares edges with 6 Na, 2 Pa and 4 Hf, and corners with 2 Pa and 4 Hf. Through its 6 S, Pa shares edges with 6 Na and 6 Hf, and corners with 6 Na. Through its 6 S, Hf shares edges with 6 Na, 3 Pa and 3 Hf, and corners with 6 Na.", "The formation energy is relative to bcc Na, tetragonal Pa, hcp Hf and orthorhombic S₈.", "The moments on protactinium are the spins alone, without the orbital moment, which opposes the spin and is usually as large or larger. The real moments on protactinium, and their order, may be quite different, and in many such metals they vanish.", "In its magnetic order, a distortion shifts atoms by up to 0.04 Å, which is averaged out in the structure that is given."]}, "run_times": {"relaxation_and_ground_state": ["The learned potential PET-MAD, first guess at the structure, which DFT may not use (12 atoms): 15 s on 4 vCPUs (AMD EPYC).", "r²SCAN single point, 2 runs (12 atoms): 22 s (180 k-points, light settings) and 23 s (36 k-points, spin-polarised) on 4 vCPUs (Intel Xeon).", "r²SCAN single point, 13 runs (spin-polarised): from 12 s (12 atoms, 160 k-points, light settings) to 75 s (24 atoms, 256 k-points) on 16 vCPUs (Intel Xeon), summing to 7.7 min.", "r²SCAN relaxation, 3 runs (spin-polarised): from 49 s (12 atoms, 160 k-points, 6 steps) to 2.5 min (24 atoms, 90 k-points, 5 steps) on 16 vCPUs (Intel Xeon), summing to 4.1 min.", "r²SCAN single point with band energies (24 atoms, 256 k-points, bands at 274 k-points, spin-polarised): 2.6 min on 16 vCPUs (Intel Xeon).", "r²SCAN single point with density of states (24 atoms, 60 k-points, 480-point k-mesh for the density of states, spin-polarised): 49 s on 16 vCPUs (Intel Xeon).", "r²SCAN+SOC single point with density of states (24 atoms, 60 k-points, 480-point k-mesh for the density of states): 5.9 min on 16 vCPUs (Intel Xeon).", "Together these used 5.7 vCPU-hours."]}}